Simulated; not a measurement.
{"formula": "NaTl2USe4", "space_group": "P2/m", "property": "effective masses", "method": {"name": "r²SCAN+rVV10 without spin–orbit coupling or phonons, as the bare bands' conductivity masses, averaged over each edge's carriers at 300 K", "program": "The DFT code and BoltzTraP2 26.3.1"}, "notes": ["A carrier's mass is the harmonic mean over directions.", "The distance to the next band is the least at one k-point, among the states within 0.1 eV of the edge.", "The moments are held in their order, which a real crystal may have lost at 300 K. Another order, even of nearly the same energy, can halve or double a heavy mass.", "In reality an actinide's 5f bands are much changed by spin–orbit coupling and by correlation, which are left out, so the figures for any edge that is made of them are only a rough guide.", "The remaining notes are on the crystal's structure and ground state.", "A partly filled 5f shell has several states in r²SCAN, and a calculation can end in one that is up to 0.1 eV per atom above the lowest, with another gap and another ranking of the magnetic orders.", "The ground state's moments on uranium are the spins alone, without the orbital moments that spin–orbit coupling brings. The real moments on uranium, and their order, may be quite different, or they may vanish.", "r²SCAN puts the filled 5f levels of uranium too high and the empty ones too low, so the real gap may be much wider than r²SCAN's.", "With spin–orbit coupling a gap in r²SCAN+rVV10 is usually too narrow, so it needn't be nearer the real one than the gap without.", "r²SCAN+rVV10 can choose the wrong magnetic order, or give one to a crystal that really has none."], "caution": "Some of these results are doubtful; see the notes after them.", "structure": {"cell": {"a": 7.124, "b": 4.215, "c": 7.922, "beta": 107.13}, "sites": [["Na", "1a", 0, 0, 0], ["Tl", "1f", 0, 0.5, 0.5], ["Tl", "1g", 0.5, 0, 0.5], ["U", "1e", 0.5, 0.5, 0], ["Se", "2m", 0.2806, 0, 0.7954], ["Se", "2n", 0.2659, 0.5, 0.209]], "relaxed_in": "r²SCAN+rVV10", "starting_structure": "a calculated one from the Alexandria database"}, "values": {"electron_mass_mₑ": 4.6, "electron_masses_by_direction_mₑ": {"along b": 2.6, "at 3° from c": 4.3, "at 3° from the normal to the bc plane": 28}, "electron_density_of_states_mass_mₑ": 5.6, "effective_density_of_conduction_states_at_300_K_per_cm3": 3.4e+20, "distance_to_the_next_conduction_band_of_its_spin_eV": 0.07, "hole_mass_mₑ": 1.1, "hole_masses_by_direction_mₑ": {"at 3° from the normal to the ab plane": 0.51, "along b": 2.1, "at 3° from a": 4.4}, "hole_density_of_states_mass_mₑ": 1.7, "effective_density_of_valence_states_at_300_K_per_cm3": 5.7e+19, "distance_to_the_next_valence_band_of_its_spin_eV": 0.41}, "ground_state": {"method": "r²SCAN+rVV10", "program": "dft", "energy_above_hull_meV_per_atom": 17, "magnetic_order": "antiferromagnetic"}, "notes_on_the_results": {"notes": ["The gap of these bands, 0.51 eV, is well under HSE06's, 1.17, so their edges may be other states than the real ones, or have other shapes.", "The magnetic cell is twice as large as the crystal's primitive cell. That folds the bands, so the next band can be the same one, brought from another wavevector."], "on_the_method": {"known_error": "We have no test on magnets or on bands as narrow as its electrons', whose masses depend strongly on the functional, and whose real carriers often hop as small polarons."}}, "run_times": {"this_property": ["r²SCAN+rVV10 single point with band energies, 5 runs (16 atoms, 192 k-points, spin-polarised): from 58 s (bands at 40 k-points) to 5.2 min (bands at 320 k-points) on 16 vCPUs (Intel Xeon), summing to 13 min.", "BoltzTraP2, band interpolation and Boltzmann transport (16 atoms, 8 bands, 539 irreducible k-points): 5 s on 4 vCPUs (AMD EPYC).", "Together these used 3.6 vCPU-hours."]}}